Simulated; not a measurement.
{"formula": "Sr3ZnIrO6", "space_group": "C2/c", "property": "core-level binding energy in X-ray photoemission", "of": {"line": "Ir 4f7/2"}, "method": {"name": "HSE06 without the valence electrons' spin–orbit coupling, with a core electron taken out of one atom in a supercell of 88 atoms, and the valence electrons relaxed (ΔSCF)", "program": "dft", "known_error": "In our tests without moments, this calculation in HSE06 put 15 measured lines of elements past Ti too low by 0.4 to 2.8 eV, so only differences between one element's crystals should be set against measurements."}, "notes": ["The spins were started in the crystal's ferromagnetic order. The calculated moment on Ir, if it is real, would split the line into a multiplet. The hole's spin is lined up with it in the cheaper way, and only that one energy is given. Whether the hole leaves its atom in the same spin state isn't checked.", "Counted from the valence band's top, an energy tells as much of that top as of the atom's charge, and a spectrum that is counted from the Fermi level would lie higher.", "The energies are the calculation's own, with no measured line to set their scale. In the supercell, the DFT code's search for a lower state of the electrons was off. Satellites, vibrations and surfaces are left out.", "The remaining notes are on the crystal's structure and ground state.", "The ground state's two gaps alone don't show whether spin–orbit coupling has inverted the bands.", "The magnetic orders were compared without spin–orbit coupling, which is strong on Ir, and can change which is lowest.", "r²SCAN can choose the wrong magnetic order, or give one to a crystal that really has none."], "caution": "The crystal's structure or ground state is in some doubt; see the notes after the results.", "structure": {"cell": {"a": 9.481, "b": 9.604, "c": 6.592, "beta": 92.91}, "sites": [["Sr", "4e", 0, 0.1135, 0.25], ["Sr", "8f", 0.1804, 0.4316, 0.3852], ["Zn", "4e", 0, 0.7463, 0.25], ["Ir", "4c", 0.25, 0.25, 0], ["O", "8f", 0.0564, 0.3447, 0.0268], ["O", "8f", 0.1286, 0.0899, 0.903], ["O", "8f", 0.2339, 0.3197, 0.7148]], "relaxed_in": "r²SCAN", "starting_structure": "a calculated one from the Materials Project"}, "values": {"binding_energy_from_the_valence_band_top_eV": 60.21, "counted_from": "the valence band's top"}, "ground_state": {"method": "r²SCAN", "program": "dft", "energy_above_hull_meV_per_atom": 0, "magnetic_order": "ferromagnetic"}, "notes_on_the_results": {"notes": ["The same calculation in plain r²SCAN gives 61.23 eV. Part of that difference is the core's own, and alike in all of the element's crystals.", "The hole leaves the supercell charged. The DFT code adds 0.31 eV for its periodic images, with the electrons' permittivity of 5.4 to 8.6 that it gives in PBEsol+U.", "The remaining notes are on the crystal's structure and ground state.", "The crystal's relaxation began in space group R-3c with 22 atoms in the primitive cell, and didn't keep that symmetry.", "Without a U, the gap in r²SCAN of a compound with moments on an open d shell can be several times too narrow."]}, "run_times": {"this_property": ["HSE06 single point (44 atoms, 16 k-points, spin-polarised): 3.1 min on 16 vCPUs (AMD EPYC).", "PBEsol+U DFPT permittivity and Born charges with their ground state (44 atoms, 60 k-points, further k-points of its own for the field's response, spin-polarised): 10 min on 16 vCPUs (AMD EPYC).", "pydefect, image-charge correction: 2 s on 4 vCPUs (AMD EPYC).", "HSE06 ΔSCF core-level binding energy from a ground state and a core-hole run (88 atoms, 8 k-points, spin-polarised): 1.7 h on 32 vCPUs (Intel Xeon).", "r²SCAN single point (44 atoms, 16 k-points, spin-polarised): 22 s on 16 vCPUs (AMD EPYC).", "r²SCAN ΔSCF core-level binding energy from a ground state and a core-hole run (88 atoms, 8 k-points, spin-polarised): 3.6 min on 16 vCPUs (AMD EPYC).", "Together these used 59 vCPU-hours."]}}